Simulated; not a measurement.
{"film": "amorphous In–Ga–Sn oxide (In:Ga:Sn = 4:1:1)", "defect": "one added H", "series": "Added H atoms in amorphous In–Ga–Sn oxide (In:Ga:Sn = 4:1:1), from site to site", "method": "Plane-wave PAW DFT in our DFT code, at the one k-point (¼, ¼, ¼) and at the film's own fixed lattice. r²SCAN found the structures, with the middle of a smooth cutoff at 330 eV in the searches and then at 540 eV. HSE06, DD-PBE0 and HISS are single points at those structures, at 510 eV. DD-PBE0 has 1/ε∞ = 0.254 of exact exchange, by the film's calculated ε∞, and HISS is a double range-separated hybrid. An even number of electrons was relaxed without spin, and then tested for a lower magnetic state in r²SCAN, but in the hybrids only at saddles with a narrow gap. \"HSE06, relaxed\" is no single point, but has each structure converged again in HSE06. At each charge DFT relaxed starting structures about the site, and for a full shell that stayed there a learned potential proposed more. The lowest form at the site was taken, which needn't be the lowest in the cell. Where hops were searched, it then settled, step by step, into any lower minimum that it reaches with its electrons kept, either over less than 0.2 eV or, if that minimum is no hop away, by a way no higher than its lowest hop. Values are for the settled form unless they say otherwise. H was searched throughout one sphere, of radius 3.5 Å about an O, so its forms lie at different places. At +1 it's a hydroxyl. At −1 it was searched as H⁻ on metal, and separately as a hydroxyl beside two electrons that metals trap within 4.2 Å of the H, and a level takes the lower of those in each method unless it says otherwise. That second search mostly began by drawing two metals together as the O between them made way, or by making room for a lone pair on any Sn, Sb or Ge. It had no learned potential, hops or settling, so how fast its form arises is unknown, and charge 0 wasn't started from it. A hop moves an O or H by over 1.5 Å to another site, or changes what an H is bonded to. It keeps any trapped electrons at every minimum and saddle on its way, and in r²SCAN has a barrier back of at least 0.15 eV. Its barrier is r²SCAN's highest saddle over the start, with no zero-point energy or correction for images. Where it has several, those within 0.1 eV of that one were tested too, and some lower ones, as where its prefactor is large. Its rate adds the waiting time over any of them that lengthens the wait by a quarter or more in some method. An untested one may still be the slowest. A rate is along that one way, and counts no time in any minimum but the start. A hop's end may fall further. A single hop may be undone, so these aren't the activation energies of diffusion. Climbing-image nudged elastic bands (NEBs) ran towards the likeliest neighbouring minima. A saddle was sought at each hump, and any that converged was relaxed down both sides, until saddles, or NEBs with no hump, joined the two ends, or a few rounds had run. The lowest hops found are given, with each sort of end in turn. Rates are from harmonic transition-state theory with quantum modes and no thermal expansion, times Skodje and Truhlar's tunnelling factor for a parabolic barrier. A prefactor is one saddle's rate divided by exp(−barrier/kT), so it includes the zero-point energy, which the barrier leaves out. Every method's rate has r²SCAN's prefactor, in which any other mode within 15 cm⁻¹ of zero counts as 15. The modes are the whole cell's, at the lower cutoff. Structures and charges are r²SCAN's. A metal counts as bonded to O and to H within 2.65 and 2.45 Å for In, 2.35 and 2.2 Å for Ga and 2.6 and 2.35 Å for Sn. A bond to O is broken or made if it passes that by 0.15 Å on both sides. Coordinates are in Å from the O, the vacant site, the H or the middle of two H.", "film's_making": "The film is modelled by 6 cubic and periodic cells of 155 atoms, with no surface and no hydrogen of their own. They're fully oxidised (In at +3, Ga at +3, Sn at +4), so no cation dopes them, and they have no carriers. A learned potential cooled each from a melt, at 30 K/ps from 1,900 to 700 K, at no pressure. Its cations began mixed at random, and cells so small can't show whether they would separate. r²SCAN relaxed the cells to zero pressure, though a cube keeps a shear stress, mostly of 1 to 2 GPa, and aged them: it put a vacancy (neutral, and +2) or a proton at each O, or a hydride beside each metal atom, relaxed, undid that and relaxed again, and kept forms that were over 0.04 eV lower with no O–O or metal–metal bond. A wider search can still find lower ones. A sputtered or ALD film isn't made so, and its structure may differ.", "known_errors": "A random sample of defects was repeated, across some tens of amorphous oxides of In or Sn with various other cations. At the same structures, 55 r²SCAN barriers differed in VASP by 0.04 eV (root mean square; 5% of their mean). Against the RPA at the same structures, 227 barriers differed by 14% of their mean in r²SCAN, 8% in HSE06, 7% in DD-PBE0 and 18% in HISS (root mean squares). On average r²SCAN's were 7% lower, and HISS's 7% higher. The following tests are of the same methods in amorphous In–Ga–Zn oxides, and not in this film. At 34 sites r²SCAN's search was repeated with twice the effort and another seed. Of their 50 lowest barriers, 37 stayed within 0.05 eV. The rest moved by a median of 24%, and three several-fold, mostly as the defect began in another form. At the full cutoff and with opposite finite differences, 12 hops' r²SCAN prefactors moved by 0.08 of a decade (root mean square; 20%), but the harmonic approximation itself wasn't tested. Converged again in cells eight times as large, in r²SCAN at the lower cutoff, 61 barriers moved by 0.10 eV (root mean square; 12% of their mean), and most where the defect rearranges the film widely. Nine more had saddles whose filled level lay over r²SCAN's conduction edge or within 0.3 eV of it, and at least four of those ionised. Even with their electrons kept at the defect, the nine fell by 25% on average (17% in HSE06 at those structures), and two by over 75%. ", "lab_check": "Nothing that this method gives for defects in this film has been checked against measurements. Against six measured amorphous oxides with Sn or Mg, HSE06's gaps were on average 31% too narrow, and HISS's and DD-PBE0's 12 and 15% off (root mean squares). What follows is of the same method in oxides of In, Ga and Zn alone. We found no measurement of single hops in a film, or of H⁻'s, so only H⁺'s long-range diffusion was tested. For H⁺ in crystalline In₂O₃, HSE06's diffusivity at 450 °C was 6 times the measured one, within our bar of 30 times, but its activation energy was 44% (0.21 eV) too high, which misses our bar of 25%. In amorphous InGaZnO₄, HSE06's diffusivity (a geometric mean of eight cells) was off from four measured ones by a factor of 12 (from the logarithms' root mean square), within the bar of 30, being about 12 times too low at 100 °C and 19 times too high at 400. Its activation energy was 54% (0.44 eV) over the slope through those four, which misses the bar of 25%, and the other methods' were 46 to 68% over. The search was widened after the first comparison, in which HSE06 had a factor of 14 and 61%. The four are from one study, by way of a later paper's figure, of films rich in H whose ratio we took to be 1:1:1, and don't lie on one line: deuterium's slope up to 200 °C is 0.89 eV, and H's from 300 °C is 1.29. In crystalline ZnO, where we set no bar as measured slopes disagree, HSE06's diffusivity at 300 °C was about 85 times two measured ones, which traps may lower. Models of films' anneals and transistors' drift that were built on like calculations have missed their tests against measurements.", "cell": {"atoms": "In40 Ga10 Sn10 O95", "side_Å": 12.5, "film's_density_g/cm³": 6.61}, "site": "cell 3, site 104, an O that was chosen at random, apart from its cell's others", "charges": [{"charge": "+1", "start": {"hydrogen_is": "a hydroxyl", "hydrogen": [{"nearest_O_Å": 1.054, "next_O_Å": 1.4, "between_those_O_Å": 2.44, "nearest_O's_metals": "In at 2.14 Å (6 O), In at 2.25 Å (6 O), In at 2.31 Å (6 O)", "Bader_charge_e": 0.63}]}, "search": "29 relaxations at neighbouring places, 78 NEBs and 83 saddles", "hops": [{"hop": "the proton moves to another O", "saddles_on_the_way": 2, "H_moves_Å": [3.27], "film's_change": {"furthest_move": "O by 0.81 Å", "move_over_0.5_Å": "1 O", "bonds_broken": "2 In–O and 1 Sn–O"}, "saddle": {"its_unstable_mode_moves_most": "H", "hydrogen": [{"nearest_O_Å": 1.203, "next_O_Å": 1.25, "between_those_O_Å": 2.45, "nearest_O's_metals": "Ga at 2.00 Å (5 O), In at 2.15 Å (6 O), In at 2.34 Å (6 O)", "Bader_charge_e": 0.62}], "atoms_within_3.5_Å_of_the_moving_H_xyz": "H 0.00 0.00 0.00; O 0.86 -0.64 -0.54; O -0.84 0.66 0.64; In -0.12 -2.37 0.27; In -0.77 2.16 -0.97; In 2.69 0.36 0.55; O -0.24 -1.74 2.29; O 2.06 2.12 -0.49; In -0.10 1.98 2.30; Ga 1.48 -1.43 -2.27; O 0.17 1.55 -2.67; O 1.76 1.12 2.41; Sn -2.90 0.89 1.24; O -0.19 3.35 0.66", "imaginary_wavenumber_cm⁻¹": 934}, "end": {"hydrogen_is": "a hydroxyl", "hydrogen": [{"nearest_O_Å": 1.017, "next_O_Å": 1.52, "between_those_O_Å": 2.53, "nearest_O's_metals": "Ga at 1.95 Å (5 O), In at 2.13 Å (5 O), In at 2.59 Å (6 O)", "Bader_charge_e": 0.61}]}, "end_over_the_start_eV": {"r²SCAN": 0.64, "HSE06": 0.57, "DD-PBE0": 0.58, "HISS": 0.54}, "barrier_eV": {"r²SCAN": 0.94, "HSE06": 0.97, "DD-PBE0": 0.98, "HISS": 1.0}, "barrier's_range_across_methods": {"eV": 0.06, "percent_of_their_mean": 6}, "zero-point_change_eV": -0.11, "other_saddles_that_slow_it": [{"over_r²SCAN's_highest_eV": {"r²SCAN": -0.01, "HSE06": -0.06, "DD-PBE0": -0.06, "HISS": -0.11}, "imaginary_wavenumber_cm⁻¹": 69, "zero-point_change_eV": 0.02, "prefactor_THz": {"100 °C": 2.9, "250 °C": 4.3, "400 °C": 5.6}}], "rates": {"100 °C": {"prefactor_THz": 90.0, "log10_of_the_rate_per_second": {"r²SCAN": -0.2, "HSE06": 0.0, "DD-PBE0": 0.0, "HISS": 0.2}, "range_in_decades": 0.3, "H's_rate_over_D's": 0.8}, "250 °C": {"prefactor_THz": 40.0, "log10_of_the_rate_per_second": {"r²SCAN": 3.6, "HSE06": 3.6, "DD-PBE0": 3.7, "HISS": 3.7}, "range_in_decades": 0.1, "H's_rate_over_D's": 0.9}, "400 °C": {"prefactor_THz": 27.0, "log10_of_the_rate_per_second": {"r²SCAN": 5.7, "HSE06": 5.7, "DD-PBE0": 5.7, "HISS": 5.7}, "range_in_decades": 0.1, "H's_rate_over_D's": 1.0}}, "notes": ["Its rates, and H's over D's (in r²SCAN), count the other saddle given too, while the barrier and the prefactor beside them are those of r²SCAN's highest alone. A height over it is from single points at both saddles, as the search left them, with spin tested only at a narrow gap."]}, {"hop": "the proton moves to another O", "saddles_on_the_way": 3, "H_moves_Å": [2.36], "film's_change": {"furthest_move": "O by 0.98 Å", "move_over_0.5_Å": "1 O and 2 In", "bonds_broken": "4 In–O and 1 Sn–O", "bonds_made": "4 In–O and 1 Ga–O"}, "saddle": {"its_unstable_mode_moves_most": "H", "hydrogen": [{"nearest_O_Å": 1.19, "next_O_Å": 1.29, "between_those_O_Å": 2.38, "nearest_O's_metals": "Sn at 2.11 Å (6 O), In at 2.12 Å (6 O), In at 2.41 Å (6 O)", "Bader_charge_e": 0.59}], "atoms_within_3.5_Å_of_the_moving_H_xyz": "H 0.00 0.00 0.00; O 0.83 0.83 0.18; O -1.26 -0.25 -0.12; Sn -1.03 1.71 0.63; O -0.97 0.60 2.43; O 0.06 -1.89 -2.01; O 1.99 -1.15 1.53; In 1.33 1.85 -1.62; In 2.26 -1.58 -0.51; In -1.73 -0.53 -2.18; In 0.42 -2.33 1.96; O -0.26 0.99 -2.92; O -0.63 2.93 -1.00; O 3.04 0.16 -1.47; In 1.95 2.40 1.62", "imaginary_wavenumber_cm⁻¹": 1165}, "end": {"hydrogen_is": "a hydroxyl", "hydrogen": [{"nearest_O_Å": 0.967, "next_O_Å": 2.24, "between_those_O_Å": 2.73, "nearest_O's_metals": "Sn at 2.12 Å (6 O), In at 2.16 Å (6 O)", "Bader_charge_e": 0.56}]}, "end_over_the_start_eV": {"r²SCAN": 0.3, "HSE06": 0.36, "DD-PBE0": 0.35, "HISS": 0.37}, "barrier_eV": {"r²SCAN": 0.98, "HSE06": 0.96, "DD-PBE0": 0.96, "HISS": 0.94}, "barrier's_range_across_methods": {"eV": 0.04, "percent_of_their_mean": 5}, "zero-point_change_eV": -0.09, "rates": {"100 °C": {"prefactor_THz": 1800.0, "log10_of_the_rate_per_second": {"r²SCAN": 2.0, "HSE06": 2.3, "DD-PBE0": 2.3, "HISS": 2.6}, "range_in_decades": 0.6, "H's_rate_over_D's": 4.0}, "250 °C": {"prefactor_THz": 630.0, "log10_of_the_rate_per_second": {"r²SCAN": 5.4, "HSE06": 5.6, "DD-PBE0": 5.6, "HISS": 5.8}, "range_in_decades": 0.4, "H's_rate_over_D's": 2.4}, "400 °C": {"prefactor_THz": 410.0, "log10_of_the_rate_per_second": {"r²SCAN": 7.3, "HSE06": 7.4, "DD-PBE0": 7.4, "HISS": 7.6}, "range_in_decades": 0.3, "H's_rate_over_D's": 1.9}}}, {"hop": "the proton moves to another O", "saddles_on_the_way": 2, "H_moves_Å": [2.8], "film's_change": {"furthest_move": "In by 1.16 Å", "move_over_0.5_Å": "1 In and 1 O", "bonds_broken": "2 In–O", "bonds_made": "2 In–O"}, "saddle": {"its_unstable_mode_moves_most": "H", "hydrogen": [{"nearest_O_Å": 1.247, "next_O_Å": 1.28, "between_those_O_Å": 2.51, "nearest_O's_metals": "In at 2.04 Å (4 O), In at 2.26 Å (6 O), In at 2.36 Å (6 O)", "Bader_charge_e": 0.6}], "atoms_within_3.5_Å_of_the_moving_H_xyz": "H 0.00 0.00 0.00; O 1.00 -0.71 -0.25; O -1.06 0.55 0.47; O 0.62 1.35 -1.69; In -0.14 -2.37 0.13; In -0.28 0.55 2.51; O 1.31 1.59 1.57; Sn -1.34 1.77 -1.34; O -1.89 -0.08 -1.96; In 2.83 0.08 1.02; In 1.50 -1.21 -2.40; In 1.48 2.81 -0.31; O -2.13 -2.44 0.16; O 1.15 -0.95 3.02", "imaginary_wavenumber_cm⁻¹": 1284}, "end": {"hydrogen_is": "a hydroxyl", "hydrogen": [{"nearest_O_Å": 1.002, "next_O_Å": 1.62, "between_those_O_Å": 2.61, "nearest_O's_metals": "In at 2.17 Å (6 O), In at 2.25 Å (6 O), Sn at 2.27 Å (6 O)", "Bader_charge_e": 0.62}]}, "end_over_the_start_eV": {"r²SCAN": 0.18, "HSE06": 0.12, "DD-PBE0": 0.11, "HISS": 0.03}, "barrier_eV": {"r²SCAN": 1.15, "HSE06": 1.2, "DD-PBE0": 1.2, "HISS": 1.28}, "barrier's_range_across_methods": {"eV": 0.14, "percent_of_their_mean": 11}, "zero-point_change_eV": -0.12, "rates": {"100 °C": {"prefactor_THz": 1600.0, "log10_of_the_rate_per_second": {"r²SCAN": -0.3, "HSE06": -1.0, "DD-PBE0": -1.1, "HISS": -2.2}, "range_in_decades": 1.8, "H's_rate_over_D's": 5.4}, "250 °C": {"prefactor_THz": 360.0, "log10_of_the_rate_per_second": {"r²SCAN": 3.5, "HSE06": 3.0, "DD-PBE0": 3.0, "HISS": 2.2}, "range_in_decades": 1.3, "H's_rate_over_D's": 2.7}, "400 °C": {"prefactor_THz": 210.0, "log10_of_the_rate_per_second": {"r²SCAN": 5.7, "HSE06": 5.3, "DD-PBE0": 5.3, "HISS": 4.7}, "range_in_decades": 1.0, "H's_rate_over_D's": 2.1}}, "notes": ["At the saddle, relaxing in HSE06 led to another structure, with a move of 0.6 Å, so that has no value.", "At the end, relaxing in HSE06 led to another structure, with a move of 0.6 Å, so that has no value."]}], "notes": ["It also shifts to and from a neighbouring place, over less than 0.2 eV and with too low a barrier back to count as a hop.", "At the start, relaxing in HSE06 led to another structure, with a move of 0.6 Å, so that has no value."]}, {"charge": "−1", "start": {"hydrogen_is": "H on metal", "hydrogen": [{"nearest_O_Å": 2.321, "its_metals": "In at 1.79 Å (5 O), In at 2.04 Å (4 O)", "Bader_charge_e": -0.36}]}, "search": "22 relaxations at neighbouring places, 14 NEBs and 17 saddles", "ionising": "It can give electrons to the conduction band, as it becomes a hydroxyl. In r²SCAN the lowest such way found has its top 0.44 eV over the start. That is only an upper bound, and has no rate, since the band lies well over its true edge at this k-point. That way is lower than any hop that was found at this charge, so in r²SCAN it would probably ionise first.", "hops": [{"hop": "H moves among the metals", "saddles_on_the_way": 1, "H_moves_Å": [2.85], "film's_change": {"furthest_move": "O by 0.90 Å", "move_over_0.5_Å": "4 O", "bonds_broken": "1 In–O", "bonds_made": "3 In–O"}, "saddle": {"its_unstable_mode_moves_most": "H", "hydrogen": [{"nearest_O_Å": 2.198, "its_metals": "In at 1.84 Å (4 O), In at 2.39 Å (5 O)", "Bader_charge_e": -0.42}], "atoms_within_3.5_Å_of_the_moving_H_xyz": "H 0.00 0.00 0.00; In 0.79 -0.44 1.60; O -1.16 1.82 -0.40; Ga 0.36 -1.71 -1.55; O 1.63 -1.69 -0.17; O 0.59 0.03 -2.28; In -2.35 0.16 0.44; O -1.21 -0.86 1.92; In 2.71 0.34 -0.69; O 2.55 0.62 1.38; O -0.89 -2.77 -0.80; In -1.23 1.36 -2.42; O -0.40 2.26 2.20; O 1.55 2.83 0.05; O -3.07 0.47 -1.50; Sn -0.36 3.43 0.41", "imaginary_wavenumber_cm⁻¹": 202}, "end": {"hydrogen_is": "H on metal", "hydrogen": [{"nearest_O_Å": 2.453, "its_metals": "Ga at 1.58 Å (4 O), In at 2.24 Å (6 O)", "Bader_charge_e": -0.44}]}, "end_over_the_start_eV": {"r²SCAN": -0.4, "HSE06": -0.13, "DD-PBE0": -0.13, "HISS": 0.1, "HSE06, relaxed": -0.16}, "barrier_eV": {"r²SCAN": 0.59, "HSE06": 0.7, "DD-PBE0": 0.7, "HISS": 0.88, "HSE06, relaxed": 0.68}, "barrier's_range_across_methods": {"eV": 0.3, "percent_of_their_mean": 42}, "zero-point_change_eV": -0.06, "rates": {"100 °C": {"prefactor_THz": 37.0, "log10_of_the_rate_per_second": {"r²SCAN": 5.6, "HSE06": 4.2, "DD-PBE0": 4.1, "HISS": 1.6, "HSE06, relaxed": 4.3}, "range_in_decades": 4.0, "H's_rate_over_D's": 1.4}, "250 °C": {"prefactor_THz": 28.0, "log10_of_the_rate_per_second": {"r²SCAN": 7.8, "HSE06": 6.7, "DD-PBE0": 6.7, "HISS": 4.9, "HSE06, relaxed": 6.9}, "range_in_decades": 2.9, "H's_rate_over_D's": 1.3}, "400 °C": {"prefactor_THz": 25.0, "log10_of_the_rate_per_second": {"r²SCAN": 9.0, "HSE06": 8.2, "DD-PBE0": 8.1, "HISS": 6.8, "HSE06, relaxed": 8.3}, "range_in_decades": 2.2, "H's_rate_over_D's": 1.2}}}, {"hop": "H moves among the metals", "saddles_on_the_way": 1, "H_moves_Å": [2.97], "film's_change": {"furthest_move": "O by 0.87 Å", "move_over_0.5_Å": "3 O", "bonds_made": "2 In–O"}, "saddle": {"its_unstable_mode_moves_most": "H", "hydrogen": [{"nearest_O_Å": 2.178, "its_metals": "In at 1.69 Å (4 O)", "Bader_charge_e": -0.24}], "atoms_within_3.5_Å_of_the_moving_H_xyz": "H 0.00 0.00 0.00; In 0.50 -1.51 0.57; O -0.96 1.58 1.15; O -1.50 0.60 -1.51; O 1.09 1.77 -1.11; O 2.46 -0.60 0.19; Sn -0.85 2.36 -0.79; O -1.60 -2.02 0.56; In 2.31 -0.71 -1.86; In -2.90 -0.92 -0.74; In 0.18 1.18 2.90; O 1.09 -2.64 -1.31", "imaginary_wavenumber_cm⁻¹": 354}, "end": {"hydrogen_is": "H on metal", "hydrogen": [{"nearest_O_Å": 2.231, "its_metals": "In at 1.78 Å (4 O), In at 1.90 Å (6 O)", "Bader_charge_e": -0.41}]}, "end_over_the_start_eV": {"r²SCAN": 0.34, "HSE06": 0.43, "DD-PBE0": 0.43, "HISS": 0.52, "HSE06, relaxed": 0.42}, "barrier_eV": {"r²SCAN": 0.81, "HSE06": 0.93, "DD-PBE0": 0.94, "HISS": 1.08, "HSE06, relaxed": 0.93}, "barrier's_range_across_methods": {"eV": 0.27, "percent_of_their_mean": 29}, "zero-point_change_eV": -0.05, "rates": {"100 °C": {"prefactor_THz": 9.9, "log10_of_the_rate_per_second": {"HSE06": 0.5, "DD-PBE0": 0.4, "HISS": -1.6, "HSE06, relaxed": 0.4}, "range_in_decades": 2.1, "H's_rate_over_D's": 1.5}, "250 °C": {"prefactor_THz": 8.2, "log10_of_the_rate_per_second": {"HSE06": 4.0, "DD-PBE0": 3.9, "HISS": 2.5, "HSE06, relaxed": 3.9}, "range_in_decades": 1.5, "H's_rate_over_D's": 1.4}, "400 °C": {"prefactor_THz": 7.8, "log10_of_the_rate_per_second": {"HSE06": 5.9, "DD-PBE0": 5.9, "HISS": 4.8, "HSE06, relaxed": 5.9}, "range_in_decades": 1.2, "H's_rate_over_D's": 1.4}}, "notes": ["At the saddle, in r²SCAN, the highest filled level lies over the conduction edge or within 0.3 eV of it, so in a larger cell the band may take its electrons."]}]}], "note_on_the_runs": "A run of rough relaxations has up to four, with the time of all and the steps of the longest.", "run_times": ["rough r²SCAN relaxations of a search, in our DFT code, 15 runs (156 atoms): 108 to 1,879 s each on 4 vCPUs (AMD EPYC, Intel Xeon).", "rough r²SCAN bands, with their saddles and descents, in our DFT code, 92 runs (156 atoms): 150 to 5,064 s each on 4 vCPUs (AMD EPYC, Intel Xeon).", "r²SCAN saddle search and single point, in our DFT code, 6 runs (156 atoms): 206 to 338 s each on 8 vCPUs (AMD EPYC, Intel Xeon).", "single points in HSE06, DD-PBE0, HISS, with the search for lower states, in our DFT code, 10 runs (156 atoms): 39 to 111 s each on one H100.", "HSE06 saddle search and single point, in our DFT code, 5 runs (156 atoms): 28 to 50 s each on one H100.", "r²SCAN relaxation and single point, in our DFT code, 5 runs (156 atoms): 164 to 425 s each on 8 vCPUs (AMD EPYC, Intel Xeon).", "HSE06 relaxation and single point, in our DFT code, 5 runs (156 atoms): 24 to 27 s each on one H100.", "the whole cell's rough r²SCAN force constants, by finite differences, in our DFT code, 8 runs (156 atoms): 151 to 215 s each on one H100.", "single points in r²SCAN, HSE06, DD-PBE0, HISS, with the search for lower states, in our DFT code, 2 runs (156 atoms): 38 to 57 s each on one H100."]}